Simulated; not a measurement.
{"formula": "Li2Mn(SO4)2", "space_group": "P2_1/c", "property": "band gap", "method": {"name": "HSE06, without phonons or spin–orbit coupling", "program": "dft", "known_error": "We have no test on such salts of divalent manganese, and in our tests on ten ionic halides without moments, to which it gave 4 to 6 eV, HSE06 was 1.1 to 2.6 eV narrower than the measured band gap."}, "notes": ["Excitations within a partly filled d shell can absorb light far below this gap.", "Coordinates of k are in the reciprocal axes of the conventional cell.", "The remaining notes are on the crystal's structure and ground state.", "r²SCAN+U can choose the wrong magnetic order, or give one to a crystal that really has none."], "structure": {"cell": {"a": 4.991, "b": 8.321, "c": 8.852, "beta": 121.07}, "sites": [["Li", "4e", 0.0181, 0.1305, 0.6047], ["Mn", "2a", 0, 0, 0], ["S", "4e", 0.3315, 0.6976, 0.2984], ["O", "4e", 0.1768, 0.5857, 0.1494], ["O", "4e", 0.1914, 0.6392, 0.7456], ["O", "4e", 0.2886, 0.6467, 0.4449], ["O", "4e", 0.3295, 0.2037, 0.1372]], "relaxed_in": "r²SCAN+U (U = 1.7 eV on Mn)", "starting_structure": "a calculated one from the Materials Project"}, "values": {"band_gap_eV": 6.37, "gap_type": "indirect", "valence_top_at": "zone-boundary point k = (0.5, 0, 0)", "conduction_bottom_at": "Γ", "least_direct_gap_eV": 6.42, "least_direct_gap_at": "Γ", "sizes_of_the_largest_moments_within_atomic_spheres_μB": {"Mn": 4.27}}, "measured": ["Measured: ordered moment 4.59 μB (for Mn, 1.85 K, neutron powder diffraction)."], "ground_state": {"method": "r²SCAN+U", "program": "dft", "energy_above_hull_meV_per_atom": 0, "band_gap_eV": 5.25, "magnetic_order": "antiferromagnetic"}, "run_times": {"this_property": ["HSE06 single point with band energies (26 atoms, 20 k-points, bands at 9 k-points, spin-polarised): 69 s on 16 vCPUs (AMD EPYC)."]}}